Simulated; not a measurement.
{"material": "amorphous SiO₂/largely crystalline HfO₂ with an oxide layer of 75% B and 25% In", "family": "dipole layers between amorphous silica and largely crystalline hafnia", "design": {"dopant": "B", "codopant": "In", "share": 25}, "added_cations_1e14_per_cm2": {"B": 5.44, "In": 1.81}, "method": "Learned potentials made this structure. NEP89 quenched the two films, and PET-MAD relaxed them, and then, with every mass set to 25 u, melted the middle of the stack at 5000 K, held it at 3200 K for 4.5 ps, cooled it to 1400 K in 9 ps and then to 100 K, and relaxed it. r²SCAN at 500 eV (PAW, Γ point, dipole correction) then relaxed it for up to 12 steps, towards 0.12 eV/Å. Atoms tagged 0 stayed where the potentials put them, and those tagged 2 moved as one body. The undoped stacks' and crystalline oxides' values were calculated beforehand in the DFT code, with the same PAW files. A threshold shift is the vacuum step of a blank, which is the same stack with a layer of HfO₂, less this stack's.", "check_against_measurements": "This method missed its check: for six elements, differences between mean shifts were 0.32 V off, where 0.25 was allowed and predicting no change gives 0.44. That supports a large change's direction, and not its size. The other quantities are unchecked. No measured shift was compared for B. No measured shift was compared for In.", "limits": "There is no silicon channel, gate metal or fixed charge, and the layer was put at the interface by hand. The potentials have no explicit long-range electrostatics. PET-MAD's energies favour large dipoles more than r²SCAN's do, so it probably exaggerates differences between layers. The slab's free faces can set its gap. The melt's height is fixed by an assumed volume for each oxide, which the added thickness mostly repeats.", "note": "This is one small glass. Its step scatters from glass to glass by 0.6 to 1.2 V, depending on the layer, so only the mean of many is a prediction. A state's shares are as the DFT code divides it among the atoms, and another division would give other shares.", "zero_of_the_shifts": "The blank only adds HfO₂ to HfO₂, which should shift nothing, yet its vacuum step lies 0.26 ± 0.05 V from that of the stack with no layer, for an unknown cause. So the zero of these shifts is unsure by about that much, and those from the blank were mostly more negative than the measured ones. This layer's mean shift is negative from the blank and positive from the stack with no layer, so the calculation doesn't show which way it moves a threshold.", "threshold_shift_of_all_cells_V": {"mean": -0.153, "standard_error": 0.076, "cells": 126, "mean_from_the_stack_with_no_layer": 0.111}, "r2SCAN": {"vacuum_step_hafnia_less_silica_eV": -2.736, "slab_gap_eV": 3.718, "highest_filled_state_shares": {"Si": 0.03, "O": 0.97, "Hf": 0.0, "B": 0.0, "In": 0.0}, "lowest_empty_state_shares": {"Si": 0.0, "O": 0.4, "Hf": 0.6, "B": 0.0, "In": 0.0}, "threshold_shift_V": 0.654, "largest_force_left_eV_per_angstrom": 0.118, "dopants": {"B": {"effective_coordination_number": 2.96, "oxygen_bond_angstrom": 1.368, "share_of_its_oxygens_on_Si": 0.47, "share_of_its_oxygens_on_Hf": 0.41}, "In": {"effective_coordination_number": 3.88, "oxygen_bond_angstrom": 2.059, "share_of_its_oxygens_on_Si": 0.43, "share_of_its_oxygens_on_Hf": 0.43}}, "Si_O_Si_bridges": 41, "oxygens_on_one_Si": 14, "O_O_bonds": 0}, "structure_from_the_learned_potentials": {"cell_angstrom": [10.5, 10.5, 29.0], "elements": "Si Si Si O O Si O Si O O O O O Si O Si O Si O O O Si O O Si O O O O O Si Si Si O Si Si O Si O O O O Si O Si O O O O O Si Si O O O Si Si O O O Si O O Si O O O O O O O O Hf O O O Hf O O O O O O O O O O O Hf Hf O O O O Hf O Hf Hf Hf Hf Hf O O O O Hf O Hf O Hf Hf O O O O Hf O O Hf O Hf Hf Hf O O Hf Hf O Hf Hf O O O O Hf O O O O O O O O O B O O O O O B B O O In O B B O O O In O B", "tags": "10000010011110101010001000001111110011000001101000111111111011110110100012221221221222211111122111212121121212221121112221122111221221211122122111111111111111111111", "positions_angstrom": [[2.289, 6.354, 11.18], [4.351, 6.326, 8.96], [2.448, 8.462, 8.112], [2.838, 4.144, 6.272], [7.627, 9.33, 5.414], [5.653, 1.527, 7.861], [5.338, 0.58, 9.078], [7.677, 0.293, 6.108], [6.146, 0.677, 6.542], [9.482, 4.193, 15.691], [5.384, 6.488, 17.798], [3.782, 6.309, 10.5], [5.708, 9.766, 13.323], [7.079, 5.138, 6.214], [7.25, 9.781, 11.151], [1.261, 4.443, 6.521], [2.069, 5.173, 12.293], [0.442, 7.311, 6.462], [4.62, 9.359, 10.872], [1.574, 8.473, 6.728], [0.241, 3.421, 5.72], [9.214, 2.897, 6.036], [7.758, 5.21, 11.815], [8.537, 1.519, 5.377], [8.112, 7.9, 6.044], [5.745, 7.101, 8.802], [7.882, 7.853, 7.665], [10.353, 6.924, 7.913], [9.451, 5.064, 9.693], [8.967, 0.84, 12.403], [0.992, 9.014, 10.892], [8.75, 10.428, 11.077], [7.39, 6.816, 11.679], [1.306, 6.053, 9.963], [7.291, 6.694, 8.654], [4.309, 4.074, 6.95], [9.45, 8.423, 15.887], [6.397, 6.597, 16.4], [3.362, 9.729, 8.459], [4.557, 2.524, 7.262], [8.149, 4.062, 5.652], [8.451, 0.153, 7.526], [8.473, 1.536, 8.394], [9.847, 9.194, 10.941], [4.091, 10.394, 9.761], [7.405, 5.312, 7.806], [1.364, 8.709, 9.34], [3.285, 7.091, 8.026], [7.002, 2.208, 8.464], [9.685, 7.836, 5.61], [5.899, 9.156, 11.868], [9.314, 5.072, 11.311], [7.869, 7.019, 10.125], [1.4, 10.402, 11.619], [8.288, 7.611, 12.796], [10.432, 9.075, 14.805], [2.477, 1.072, 11.928], [8.933, 1.015, 9.866], [10.166, 3.835, 11.853], [4.376, 4.826, 8.384], [1.123, 3.871, 12.582], [1.478, 9.175, 15.322], [1.862, 2.563, 12.04], [0.23, 5.645, 8.888], [0.984, 4.418, 8.141], [3.328, 1.082, 10.54], [3.201, 0.803, 13.335], [9.368, 2.627, 7.634], [6.441, 8.107, 15.957], [7.318, 6.586, 5.479], [1.026, 5.926, 5.884], [5.529, 4.662, 6.024], [1.207, 9.789, 19.477], [3.841, 6.408, 21.8], [6.328, 1.161, 23.559], [3.841, 9.907, 21.802], [6.76, 2.914, 19.448], [6.37, 6.408, 21.602], [1.123, 6.404, 21.624], [3.92, 4.66, 16.197], [6.327, 4.659, 23.557], [3.529, 1.154, 23.62], [5.198, 1.241, 19.878], [8.768, 8.155, 23.623], [1.083, 4.654, 23.58], [6.328, 8.164, 23.552], [9.098, 2.901, 21.808], [2.342, 2.124, 16.583], [6.475, 9.918, 19.419], [3.825, 8.06, 18.375], [4.818, 9.884, 18.215], [7.672, 8.092, 19.369], [7.804, 6.244, 17.199], [6.37, 9.915, 21.598], [2.38, 6.405, 23.203], [9.339, 2.32, 14.21], [1.09, 6.512, 19.539], [9.257, 4.614, 17.59], [10.215, 1.152, 22.103], [9.077, 0.946, 18.153], [7.621, 9.906, 23.187], [10.081, 6.353, 11.994], [1.125, 9.906, 21.622], [3.604, 8.343, 16.124], [5.288, 4.753, 19.912], [2.38, 2.903, 23.203], [8.298, 2.834, 17.951], [10.212, 4.652, 22.105], [10.407, 8.098, 20.018], [7.621, 6.405, 23.19], [2.38, 9.905, 23.203], [9.097, 9.903, 21.806], [0.295, 4.626, 19.966], [2.462, 8.209, 19.868], [6.372, 2.904, 21.6], [1.278, 2.793, 19.575], [2.366, 0.924, 19.179], [7.867, 4.771, 19.413], [7.62, 2.902, 23.189], [3.528, 8.155, 23.619], [4.959, 4.657, 22.084], [4.131, 4.659, 18.136], [6.675, 6.364, 19.547], [1.125, 2.899, 21.621], [3.843, 2.906, 21.804], [9.02, 8.174, 17.768], [4.051, 1.353, 18.066], [5.203, 8.052, 19.952], [4.958, 8.159, 22.081], [4.96, 1.157, 22.083], [2.787, 6.16, 18.449], [1.084, 8.156, 23.58], [8.767, 4.652, 23.621], [0.64, 3.441, 17.716], [10.214, 8.155, 22.105], [0.018, 1.429, 16.749], [10.418, 1.213, 19.866], [7.714, 10.023, 17.73], [1.084, 1.156, 23.58], [8.77, 1.151, 23.622], [3.088, 3.27, 19.031], [9.098, 6.404, 21.811], [3.527, 4.656, 23.618], [10.241, 6.442, 17.998], [1.008, 2.306, 16.896], [9.964, 0.054, 14.394], [2.146, 9.144, 17.641], [0.777, 3.739, 14.183], [10.496, 8.056, 13.553], [4.58, 0.821, 16.099], [10.007, 3.4, 14.701], [2.353, 8.914, 16.297], [5.969, 5.479, 15.325], [10.205, 9.728, 18.169], [3.566, 2.133, 14.805], [7.695, 1.101, 19.726], [4.887, 4.587, 15.224], [9.627, 7.361, 12.8], [1.865, 7.849, 11.675], [4.808, 3.651, 14.273], [5.966, 7.498, 11.909], [5.151, 9.525, 15.222], [5.423, 2.951, 17.917], [9.443, 1.066, 13.648]]}, "structure_after_r2SCAN": {"cell_angstrom": [10.5, 10.5, 29.0], "elements": "Si Si Si O O Si O Si O O O O O Si O Si O Si O O O Si O O Si O O O O O Si Si Si O Si Si O Si O O O O Si O Si O O O O O Si Si O O O Si Si O O O Si O O Si O O O O O O O O Hf O O O Hf O O O O O O O O O O O Hf Hf O O O O Hf O Hf Hf Hf Hf Hf O O O O Hf O Hf O Hf Hf O O O O Hf O O Hf O Hf Hf Hf O O Hf Hf O Hf Hf O O O O Hf O O O O O O O O O B O O O O O B B O O In O B B O O O In O B", "tags": "10000010011110101010001000001111110011000001101000111111111011110110100012221221221222211111122111212121121212221121112221122111221221211122122111111111111111111111", "positions_angstrom": [[2.304, 6.32, 11.163], [4.351, 6.326, 8.96], [2.448, 8.462, 8.112], [2.838, 4.144, 6.272], [7.627, 9.33, 5.414], [5.653, 1.527, 7.861], [5.363, 0.564, 9.073], [7.677, 0.293, 6.108], [6.146, 0.677, 6.542], [9.576, 4.041, 15.695], [5.647, 6.259, 17.689], [3.797, 6.289, 10.5], [5.813, 9.717, 13.263], [7.079, 5.138, 6.214], [7.29, 9.694, 11.077], [1.261, 4.443, 6.521], [2.11, 5.112, 12.253], [0.442, 7.311, 6.462], [4.665, 9.294, 10.834], [1.574, 8.473, 6.728], [0.241, 3.421, 5.72], [9.214, 2.897, 6.036], [7.791, 5.127, 11.807], [8.537, 1.519, 5.377], [8.112, 7.9, 6.044], [5.745, 7.101, 8.802], [7.882, 7.853, 7.665], [10.353, 6.924, 7.913], [9.469, 5.015, 9.683], [8.97, 0.702, 12.432], [1.012, 8.978, 10.885], [8.774, 10.371, 11.047], [7.43, 6.733, 11.673], [1.309, 6.051, 9.952], [7.291, 6.694, 8.654], [4.309, 4.074, 6.95], [9.676, 8.386, 15.822], [6.682, 6.386, 16.32], [3.362, 9.729, 8.459], [4.557, 2.524, 7.262], [8.149, 4.062, 5.652], [8.451, 0.153, 7.526], [8.473, 1.536, 8.394], [9.872, 9.142, 10.919], [4.129, 10.355, 9.747], [7.405, 5.312, 7.806], [1.375, 8.692, 9.337], [3.285, 7.091, 8.026], [7.002, 2.208, 8.464], [9.685, 7.836, 5.61], [5.955, 9.08, 11.808], [9.342, 4.969, 11.296], [7.888, 6.97, 10.124], [1.409, 10.363, 11.623], [8.345, 7.52, 12.789], [10.66, 8.987, 14.709], [2.521, 0.995, 11.926], [8.938, 0.999, 9.871], [10.218, 3.733, 11.813], [4.376, 4.826, 8.384], [1.173, 3.809, 12.551], [1.719, 8.96, 15.205], [1.939, 2.493, 12.083], [0.228, 5.64, 8.882], [0.984, 4.418, 8.141], [3.355, 1.023, 10.539], [3.277, 0.672, 13.301], [9.368, 2.627, 7.634], [6.711, 7.904, 15.9], [7.318, 6.586, 5.479], [1.026, 5.926, 5.884], [5.529, 4.662, 6.024], [1.489, 9.578, 19.37], [4.148, 6.187, 21.697], [6.635, 0.941, 23.456], [4.148, 9.686, 21.698], [7.042, 2.694, 19.356], [6.677, 6.187, 21.499], [1.43, 6.183, 21.52], [4.264, 4.403, 16.088], [6.634, 4.438, 23.453], [3.836, 0.933, 23.517], [5.481, 1.019, 19.784], [9.075, 7.935, 23.519], [1.39, 4.434, 23.476], [6.635, 7.943, 23.449], [9.404, 2.68, 21.704], [2.629, 1.937, 16.487], [6.745, 9.699, 19.317], [4.09, 7.84, 18.256], [5.075, 9.663, 18.127], [7.955, 7.893, 19.301], [8.066, 6.062, 17.174], [6.677, 9.694, 21.495], [2.687, 6.184, 23.1], [9.46, 2.186, 14.201], [1.378, 6.301, 19.429], [9.555, 4.41, 17.595], [10.522, 0.932, 21.999], [9.34, 0.726, 18.078], [7.928, 9.685, 23.084], [10.122, 6.232, 11.993], [1.431, 9.685, 21.518], [3.851, 8.13, 16.024], [5.575, 4.537, 19.805], [2.686, 2.682, 23.099], [8.584, 2.62, 17.918], [10.519, 4.432, 22.002], [10.712, 7.876, 19.94], [7.928, 6.185, 23.086], [2.686, 9.684, 23.1], [9.404, 9.683, 21.702], [0.549, 4.411, 19.848], [2.75, 7.997, 19.756], [6.679, 2.683, 21.496], [1.552, 2.571, 19.461], [2.636, 0.711, 19.08], [8.151, 4.563, 19.354], [7.927, 2.681, 23.085], [3.835, 7.934, 23.516], [5.266, 4.436, 21.98], [4.41, 4.434, 18.034], [6.956, 6.162, 19.434], [1.432, 2.678, 21.517], [4.15, 2.685, 21.7], [9.269, 7.967, 17.663], [4.319, 1.144, 17.966], [5.48, 7.818, 19.84], [5.265, 7.938, 21.978], [5.267, 0.936, 21.979], [3.07, 5.932, 18.35], [1.391, 7.936, 23.476], [9.074, 4.431, 23.517], [0.926, 3.262, 17.602], [10.52, 7.934, 22.002], [0.315, 1.213, 16.71], [10.7, 1.001, 19.782], [7.956, 9.824, 17.64], [1.391, 0.936, 23.476], [9.077, 0.931, 23.518], [3.366, 3.056, 18.949], [9.405, 6.184, 21.707], [3.834, 4.436, 23.514], [10.531, 6.268, 17.898], [1.298, 2.11, 16.796], [10.288, -0.014, 14.279], [2.378, 8.92, 17.532], [0.823, 3.707, 14.149], [10.582, 7.948, 13.49], [4.842, 0.612, 16.026], [10.098, 3.289, 14.674], [2.59, 8.696, 16.183], [6.298, 5.272, 15.232], [10.442, 9.505, 18.136], [3.892, 1.952, 14.706], [7.972, 0.871, 19.654], [5.242, 4.353, 15.115], [9.68, 7.255, 12.778], [1.894, 7.815, 11.661], [5.177, 3.425, 14.157], [6.01, 7.424, 11.916], [5.414, 9.31, 15.162], [5.71, 2.723, 17.828], [9.586, 0.948, 13.608]]}, "run_times": ["melt and quench of 2 cells with the learned potential PET-MAD, 64 runs (164 atoms): 2,029 to 5,369 s each on 4 vCPUs (AMD EPYC, Intel Xeon).", "r²SCAN relaxation, 127 runs (164 atoms): 110 to 740 s each on 16 vCPUs (AMD EPYC, Intel Xeon).", "HSE06 single point, 4 runs (164 atoms): 589 to 679 s each on 16 vCPUs (AMD EPYC)."]}